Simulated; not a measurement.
{"formula": "Ba6AuIn2N", "space_group": "P2_1/c", "property": "Mössbauer parameters", "of": {"nucleus": "197Au"}, "method": {"name": "r²SCAN", "program": "dft", "known_error": "Those of linear gold(I) were 11 to 38% too small, and those of square-planar gold(III) up to 1.9 mm/s off, most of all where the measured one is near zero. These runs use the DFT code's usual PAW data, as the ground state did."}, "notes": ["The hyperfine field rests on the calculated magnetic order, leaves out its orbital and dipolar parts, which can be as large, and isn't given as a value. It has hardly been tested at this nucleus, and may be several times off.", "Spin–orbit coupling is left out, which can move the gradients at and beside Au and In. In our tests it moved some heavy elements' by next to nothing, and Bi's in Bi₂Se₃ by over half.", "The gradients are those of the magnetic state, whose order, uneven filling of the orbitals or slight distortion can give a site a gradient or an asymmetry that the structure's symmetry forbids.", "The line was fitted to shifts from −1.47 to +2.45 mm/s, so one outside that range may be further off.", "The remaining notes are on the crystal's structure and ground state.", "r²SCAN can give a metal moments that are too large, or that the real one lacks, and can choose the wrong order."], "structure": {"cell": {"a": 8.153, "b": 8.404, "c": 14.21, "beta": 124.68}, "sites": [["Ba", "4e", 0.179, 0.1809, 0.4564], ["Ba", "4e", 0.2834, 0.7228, 0.4606], ["Ba", "4e", 0.3526, 0.0136, 0.2721], ["Au", "2a", 0, 0, 0], ["In", "4e", 0.2331, 0.0597, 0.7514], ["N", "2d", 0.5, 0, 0.5]], "relaxed_in": "r²SCAN", "starting_structure": "a calculated one from the Alexandria database"}, "values": {"sites": {"Au": {"isomer_shift_mm_per_s": null, "quadrupole_splitting_mm_per_s": 0.49, "Vzz_1e21_V_per_m2": 4.2, "asymmetry": 0.77, "Vzz_axis": "at 43° to its shortest bond (to Ba)", "contact_hyperfine_field_T": null}}}, "ground_state": {"method": "r²SCAN", "program": "dft", "energy_above_hull_meV_per_atom": 33, "magnetic_order": "ferromagnetic"}, "notes_on_the_results": {"notes": ["The parameters are for atoms at rest. Velocities are for the γ ray of 77.3 keV. The splitting has the sign of eQVzz, for the ground level's tabulated quadrupole moment Q of +547 mb (Stone, IAEA, INDC(NDS)-0833, 2021).", "At Au the isomer shift comes out as +9.75 mm/s.", "At Au the calculation gives a contact hyperfine field of +18.8 T, counted as positive along the crystal's net spin moment.", "By Löwdin's projections in the DFT code, Au's d orbitals hold 9.73 electrons, and dxy + dx²−y² − (dxz + dyz)/2 − dz² is 0.00, with z along the axis of Vzz. These counts move charge from anions to cations, so they compare only between sites with like neighbours, and to about 0.03 electron. A positive imbalance makes Vzz more positive, but uneven p orbitals, which aren't counted, often outweigh it.", "The isomer shift is against a source in Pt, from the density at the nucleus by a straight line that is fitted to the measured shifts of 12 sites. It misses those by nearly a fifth of their range, so the shift isn't given as a value."]}, "run_times": {"this_property": ["r²SCAN single point with electric field gradients (20 atoms, 240 k-points, spin-polarised): 12 min on 16 vCPUs (Intel Xeon).", "r²SCAN single point with electric field gradients on a coarser k-mesh as a check (20 atoms, 120 k-points, spin-polarised): 4.1 min on 16 vCPUs (Intel Xeon).", "r²SCAN single point (20 atoms, 192 k-points, spin-polarised): 4.7 min on 16 vCPUs (AMD EPYC).", "Together these used 5.6 vCPU-hours."]}}